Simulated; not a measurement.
{"formula": "KCaH3", "space_group": "Pnma", "property": "refractive index and optical absorption", "method": {"name": "r²SCAN by independent particles, moved to HSE06's gap, without excitons, local fields, phonons or spin–orbit coupling", "program": "dft", "known_error": "In our tests on 54 crystals with direct gaps over 1.2 eV, it missed the refractive index measured below the gap by 3% on average, while Abbe numbers were about a quarter too high, and absorption near the edge was often only half the measured."}, "notes": ["The remaining notes are on the crystal's structure and ground state.", "The gap in r²SCAN is typically 20 to 30% too narrow, by our tests."], "structure": {"cell": {"a": 6.282, "b": 8.884, "c": 6.283}, "sites": [["K", "4c", 0.0151, 0.25, 0.4969], ["Ca", "4a", 0, 0, 0], ["H", "4c", 0.4883, 0.25, 0.5548], ["H", "8d", 0.2231, 0.5287, 0.723]], "relaxed_in": "r²SCAN", "starting_structure": "a calculated one from the Materials Project"}, "values": {"refractive_index_at_long_wavelengths": 1.66, "electronic_permittivity": 2.75, "refractive_index_at_589_nm": 1.7, "birefringence_at_long_wavelengths": 0.001, "birefringence_at_589_nm": 0.002, "abbe_number": 21, "onset_of_direct_absorption_at_1_per_μm_eV": 4.59, "onset_above_band_gap_eV": 0.07, "onset_of_direct_absorption_at_10_per_μm_eV": 4.71, "direct_absorption_at_589_nm_per_μm": 0, "efficiency_of_an_ideal_solar_cell_0.5_μm_thick_by_direct_absorption_percent": 0.0}, "ground_state": {"method": "r²SCAN", "program": "dft", "energy_above_hull_meV_per_atom": 34, "magnetic_order": "none"}, "notes_on_the_results": {"notes": ["Every transition is moved up by 0.70 eV, which makes the least direct gap 4.52 eV, as in HSE06. That is also its band gap.", "The transition across r²SCAN's least direct gap, at Γ, is weak: its Kane energy 2|p|²/m is 0.23 eV, as a mean over polarisations (0.68 along a, 0.00 along b and 0.00 along c). That is summed over the 2 transitions within about 0.03 eV of the lowest. The first transition at that point whose mean Kane energy is 1 eV or more lies 0.07 eV higher.", "The polarisations' onsets lie close together: their spread, from where one reaches 1 per μm to where all do, is 0.07 eV.", "Up to 12 eV, the mean ε₂, smoothed by 0.1 eV, has peaks of 2.6 at 5.6 eV, 7.8 at 8.3 eV, 1.3 at 10.1 eV and 1.6 at 11.2 eV.", "The onsets share the error of HSE06's gap. In our tests on crystals other than halides to which it gave 4 to 6 eV, HSE06 missed 14 measured band gaps by 0.4 eV on average, nearly always too narrow, and 28 edges of absorption by as much, either way."]}, "run_times": {"this_property": ["HSE06 single point with band energies (20 atoms, 3×3×3 k-mesh, bands at 10 k-points): 13 s on 16 vCPUs (Intel Xeon).", "r²SCAN single point with independent-particle optics (20 atoms, 72 k-points, 36-point k-mesh for the optics, 134 bands, k·p interpolation between the k-points): 29 s on 4 vCPUs (AMD EPYC).", "r²SCAN single point with independent-particle optics (20 atoms, 72 k-points, 1 k-point for the optics, 59 empty bands): 10 s on 4 vCPUs (AMD EPYC).", "Together these used 6.1 vCPU-minutes."]}}